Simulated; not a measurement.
{"step": "CH3NH2* → CH3* + NH2*", "face": "IrAl(110)", "about": "Part of a network of reactions for the thermal atomic layer deposition of IrAl on itself. The slab was cut from the crystal at rev-vdW-DF2's lattice (a = 3.006 Å), and is 6.5 Å thick, with its lowest 50% of atoms held and Al and Ir outermost. In rev-vdW-DF2 it had the lowest surface energy, by only 1 to 3%, of 8 endings of 5 low-index faces that aren't polar, each in its smallest cell, at chemical potentials midway between those of the film's equilibria with its two neighbouring solids. In rev-vdW-DF2's tests of this slab with Cl, CO and an adatom, a finer k-mesh than the energies' moved an energy of adsorption by up to 0.04 eV (2.2%), a wider cell (where the site was the same) by 0.02 eV (1.0%), and more held layers by 0.08 eV (4.1%), where the percentages are of those energies' mean size.", "method": "Plane-wave PAW DFT in our DFT code. rev-vdW-DF2 made the structures and vibrations, from starts that learned potentials proposed, and r²SCAN+rVV10, optB88-vdW and RPBE are single points on those structures. optB88-vdW is close kin to rev-vdW-DF2, so their agreement shows little, and RPBE has no dispersion, so it binds large fragments too weakly. A star marks what is adsorbed. Each fragment is alone in its cell on a clean face, where a film that grows is crowded and rough. Energies are electronic, with no zero-point energy unless they say so. The slab is Al32Ir32, with its lowest 32 atoms held, in a cell of 1.02 nm² by 25 Å, with a dipole correction. Its k-mesh is 2×2 shifted for structures and 3×3 for energies, which are extrapolated from a Gaussian smearing of 0.2 eV. Each energy had a search for lower electronic states. rev-vdW-DF2's also tested for a magnet, and the other methods have spin only where it found one. Wavenumbers are with the slab held still, so by the reduced mass the stretch of a bond to one of its atoms is too low, by up to about half where that atom is much the lighter. Reactants and products are each at their lowest found, and apart, from runs that aren't among those timed here. Free molecules and solids were relaxed in rev-vdW-DF2 too, in cells and meshes of their own, and each method has one cutoff for them and the slab. Atoms count as bonded within 1.22 times the sum of their covalent radii plus 0.1 Å, and hollows of different stacking aren't told apart.", "search": "The learned potential PET-MAD began 18 scans and 40 guesses with the bonds half made, and refined the lowest, which it also tried at 24 other places. Another learned potential climbed from 32 copies of the lowest tops. DFT tried 3 of the lowest paths, and a lower one may exist. Moves between sites and conformers are taken to be faster than the step. One calculator jumped between all these structures, which is the likely cause of any warning on its trajectory's energy.", "known_errors": ["Against 15 barriers of small molecules on Ru, Rh, Ir and NiAl, derived from measurements (three are those of functionals that match molecular beams, one of them RPBE), the mean absolute error was 0.41 eV (46% of the mean size) in rev-vdW-DF2, 0.50 (55%) in r²SCAN+rVV10, 0.35 (39%) in optB88-vdW and 0.16 (18%) in RPBE. On average rev-vdW-DF2 put the 7 from the gas 0.56 eV (77%) too low, the 5 splittings on the surface 0.29 eV (31%) too low and the 3 recombinations 0.28 eV (22%) too high. In rev-vdW-DF2, 29 differences between them of over 0.2 eV (0.87 on average) were 58% off, and 86% had the right sign. So rev-vdW-DF2 missed our pass mark (0.2 eV and 25%, with differences under 50% off and 85% right in sign). RPBE met it. Trends between faces are barely tested. No measured case had a halogen, a precursor or a large ligand, or was on Mo or a silicide.", "A random 162 steps were searched again on PET-MAD alone, about three times as hard and from another seed. In rev-vdW-DF2 its top was over 0.1 eV lower (about 14% of a typical barrier) in 24, and that much higher in 11. Only 10 of the lower ones were converged saddles that lead to the products, and those were at most 0.5 eV lower.", "As a test of the program alone, VASP made r²SCAN+rVV10 single points on the same structures for 1099 steps of smaller fragments without spin. Its barriers differed from our DFT code's by a mean 0.004 eV (0.6% of their mean size), and by at most 0.03."], "outcome": "The top is a saddle that was converged on DFT's forces, with a negative curvature along its mode. DFT relaxations from its two sides gave the structures before and after it. Those could stop at 0.05 eV/Å, so either may be a shelf and no true minimum.", "top_above_the_reactants_eV": {"rev-vdW-DF2": 2.18, "r²SCAN+rVV10": 2.2, "optB88-vdW": 2.07, "RPBE": 2.15, "range": "0.13 eV, 6% of their mean size (0.13 eV without RPBE)"}, "top_above_the_free_molecule_eV": {"rev-vdW-DF2": 1.04, "r²SCAN+rVV10": 0.88, "optB88-vdW": 0.96, "RPBE": 1.64, "range": "0.76 eV, 67% of their mean size (0.16 eV without RPBE)", "signs": "agree"}, "reaction_energy_eV": {"rev-vdW-DF2": -0.01, "r²SCAN+rVV10": -0.01, "optB88-vdW": -0.05, "RPBE": 0.13, "range": "0.18 eV, of values near zero (0.04 eV without RPBE)", "signs": "differ, but only by RPBE's"}, "rates": {"about": "By transition-state theory, at kT/h over the highest in free energy of the top and the two sides, with no tunnelling, diffusion or count of equivalent paths. Where two fragments meet, a constant is per site, and is to be multiplied by both coverages. The adsorbate's atoms vibrate harmonically on a rigid slab, with imaginary modes and those under 50 cm⁻¹ raised to that, which understates the entropy of what is loosely bound.", "°C": [200, 300, 400], "forward": {"rev-vdW-DF2_zero_point_change_to_the_top_eV": -0.22, "rev-vdW-DF2_prefactor_over_the_top_at_300_°C_per_s": "4.4e+13", "log10_rate_constant_per_s": {"rev-vdW-DF2": [-7.5, -3.6, -0.9], "r²SCAN+rVV10": [-7.7, -3.8, -1.1], "optB88-vdW": [-6.3, -2.7, -0.1], "RPBE": [-7.1, -3.4, -0.7], "range": [1.4, 1.1, 1.0], "range_without_RPBE": [1.4, 1.1, 1.0]}}, "backward": {"rev-vdW-DF2_zero_point_change_to_the_top_eV": -0.08, "rev-vdW-DF2_prefactor_over_the_top_at_300_°C_per_s": "2.2e+13", "log10_rate_constant_per_s": {"rev-vdW-DF2": [-9.2, -5.2, -2.4], "r²SCAN+rVV10": [-9.5, -5.4, -2.6], "optB88-vdW": [-8.5, -4.6, -1.8], "RPBE": [-7.4, -3.7, -1.1], "range": [2.1, 1.7, 1.5], "range_without_RPBE": [1.0, 0.8, 0.8]}}, "from_the_gas": {"about": "Of an ideal gas that is trapped at every collision, and then either leaves or takes this step, on 15 sites a nm².", "collisions_per_site_and_s_at_10_Pa": [14000.0, 13000.0, 12000.0], "log10_chance_per_collision": {"rev-vdW-DF2": [-13.3, -11.3, -9.9], "r²SCAN+rVV10": [-11.6, -9.9, -8.7], "optB88-vdW": [-12.4, -10.6, -9.3], "RPBE": [-19.6, -16.6, -14.4], "range": [8.0, 6.7, 5.7], "range_without_RPBE": [1.7, 1.4, 1.2]}}}, "in_rev-vdW-DF2": {"apart": {"CH3NH2*": "N to 1 Ir", "CH3*": "C to 1 Ir", "NH2*": "N to 1 Al and 1 Ir"}, "along_the_path": {"before": {"eV_against_the_top_on_the_structures_mesh": -2.19, "parting_C1–N5_Å": 1.48, "bonded": "N to 1 Al"}, "top": {"eV_against_the_top_on_the_structures_mesh": 0.0, "parting_C1–N5_Å": 2.31, "bonded": "N to 1 Al and 1 Ir"}, "after": {"eV_against_the_top_on_the_structures_mesh": -2.27, "parting_C1–N5_Å": 3.85, "bonded": "C to 1 Ir; N to 1 Al and 1 Ir"}}, "at_the_top": {"bonds_to_the_slab_Å": {"N5–Al(s)": [1.95], "N5–Ir(s)": [2.44]}, "own_bonds_Å": {"C1–H2": 1.09, "C1–H3": 1.09, "C1–H4": 1.09, "N5–H6": 1.02, "N5–H7": 1.02}, "bader_charge_e": -0.39, "bader_charges_e": {"C1": -0.07, "H2": 0.06, "H3": 0.05, "H4": 0.04, "N5": -1.22, "H6": 0.37, "H7": 0.38}, "work_function_eV": {"clean": 5.22, "with_it": 4.47}, "d_band_centre_of_the_bonded_atoms_when_clean_eV": -1.69, "moment_of_the_cell_μB": 0.72, "largest_move_of_a_slab_atom_Å": 0.15, "wavenumbers_cm-1": "500i 67 92 104 141 178 389 498 528 583 734 765 834 1360 1367 1486 3003 3174 3178 3355 3465", "structure_Å": "C1 0.00 0.00 3.31; H2 0.73 -0.69 2.89; H3 0.17 1.07 3.17; H4 -0.59 -0.32 4.17; N5 -1.66 -0.26 1.72; H6 -1.95 -1.10 2.22; H7 -2.06 0.57 2.16; Al(s) -0.49 -0.21 0.15; Ir(s) -3.15 -0.13 -0.20"}}, "notes": ["No barrier was sought between the gas and its adsorbed state."], "run_times": ["a search for a fragment's poses with the learned potential PET-MAD (71 atoms): 71 s on 16 vCPUs (AMD EPYC).", "a search for a step's saddles with the learned potential PET-MAD (71 atoms): 930 s on 16 vCPUs (AMD EPYC).", "rev-vdW-DF2 search for a saddle and its ends in our DFT code, with the learned potential PET-MAD choosing the steps, 3 runs (71 atoms): 819 to 4,782 s each on 16 vCPUs (AMD EPYC, Intel Xeon).", "rev-vdW-DF2 relaxation of a slab in our DFT code (64 atoms): 18 s on 16 vCPUs (AMD EPYC).", "rev-vdW-DF2 single point on a slab in our DFT code, with a search for lower electronic states, 4 runs (64 to 71 atoms): 13 to 285 s each on 16 vCPUs (AMD EPYC).", "r²SCAN+rVV10 single point on a slab in our DFT code, with a search for lower electronic states, 3 runs (64 to 71 atoms): 79 to 207 s each on 16 vCPUs (AMD EPYC).", "optB88-vdW single point on a slab in our DFT code, with a search for lower electronic states, 3 runs (64 to 71 atoms): 30 to 205 s each on 16 vCPUs (AMD EPYC, Intel Xeon).", "RPBE single point on a slab in our DFT code, with a search for lower electronic states, 3 runs (64 to 71 atoms): 19 to 373 s each on 16 vCPUs (AMD EPYC, Intel Xeon).", "searches for saddles and their ends with a learned potential, and not DFT (71 atoms): 22 s on one shared H100.", "rev-vdW-DF2 force constants of an adsorbate by finite differences in our DFT code, 4 runs (71 atoms): 213 to 634 s each on 16 vCPUs (AMD EPYC, Intel Xeon)."]}